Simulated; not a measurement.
{"formula": "NiV3O8", "space_group": "C2", "property": "band gap", "method": {"name": "HSE06, without phonons or spin–orbit coupling", "program": "dft", "known_error": "In our tests on 44 magnetic insulators of 3d metals, HSE06 missed the measured gap, mostly an edge of absorption, by 0.7 eV on average, and was usually too wide."}, "notes": ["Whether the gap is direct is judged in the zone of the magnetic cell, which is twice as large as the crystal's primitive cell and folds its bands.", "HSE06 can hold up moments and open a false gap in a compound that is really a metal, as many with one d electron or a mixed valence are.", "The remaining notes are on the crystal's structure and ground state.", "r²SCAN+U can choose the wrong magnetic order, or give one to a crystal that really has none."], "caution": "The crystal's structure or ground state is in some doubt; see the notes after the results.", "values": {"band_gap_eV": 2.33, "gap_type": "indirect", "least_direct_gap_eV": 2.37, "sizes_of_the_largest_moments_within_atomic_spheres_μB": {"Ni": 1.67, "V": 0.68}}, "structure": {"cell": {"a": 8.132, "b": 7.558, "c": 7.542, "beta": 92.91}, "sites": [["Ni", "2a", 0, 0, 0], ["V", "2b", 0, 0.6321, 0.5], ["V", "4c", 0.1935, 0.327, 0.2481], ["O", "4c", 0.0666, 0.4998, 0.3257], ["O", "4c", 0.0772, 0.1556, 0.1871], ["O", "4c", 0.1679, 0.7672, 0.5732], ["O", "4c", 0.1999, 0.9001, 0.9188]], "relaxed_in": "r²SCAN+U (U = 2.4 eV on Ni and 1 eV on V)", "starting_structure": "a calculated one from the Alexandria database"}, "ground_state": {"method": "r²SCAN+U", "program": "dft", "energy_above_hull_meV_per_atom": 117, "band_gap_eV": 0.92, "magnetic_order": "antiferromagnetic"}, "notes_on_the_results": {"notes": ["The remaining notes are on the crystal's structure and ground state.", "Another structure of this formula, one from the Materials Project in space group Cm, lies 57 meV per atom below the crystal.", "In rougher runs, whose k-points may differ, another magnetic order has nearly the lowest one's energy, and a gap in r²SCAN+U that is about 0.4 eV narrower."]}, "run_times": {"this_property": ["HSE06 single point with band energies (24 atoms, 3×3×3 k-mesh, bands at 8 k-points, spin-polarised): 1.9 min on 16 vCPUs (AMD EPYC)."]}}